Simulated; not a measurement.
{"formula": "C12H22CdCl2N4S2", "space_group": "P-1", "property": "effective masses", "method": {"name": "r²SCAN+rVV10 without spin–orbit coupling or phonons, as the bare bands' conductivity masses, averaged over each edge's carriers at 300 K", "program": "The DFT code and BoltzTraP2 26.3.1"}, "notes": ["A carrier's mass is the harmonic mean over directions.", "The distance to the next band is the least at one k-point, among the states within 0.1 eV of the edge.", "A density-of-states mass gives the effective density of states at 300 K, and can lie under the conductivity mass where a band isn't parabolic.", "Values are capped at 50 mₑ. A heavier mass is only rough, and the interpolation's noise can make it far too light.", "Coordinates of k are in the reciprocal axes of the conventional cell.", "The remaining notes are on the crystal's structure and ground state.", "The gap in r²SCAN+rVV10 is typically 20 to 30% too narrow, by our tests."], "caution": "Some of these results are doubtful; see the notes after them.", "structure": {"cell": {"a": 5.818, "b": 8.877, "c": 9.074, "alpha": 76.7, "beta": 77.91, "gamma": 88.85}, "sites": [["N", "2i", 0.2577, 0.9516, 0.1688], ["N", "2i", 0.2606, 0.2644, 0.2323], ["H", "2i", 0.0648, 0.5055, 0.748], ["H", "2i", 0.0404, 0.2322, 0.6152], ["H", "2i", 0.1228, 0.7426, 0.5308], ["H", "2i", 0.1098, 0.2337, 0.2004], ["H", "2i", 0.1454, 0.6398, 0.2377], ["H", "2i", 0.2071, 0.078, 0.4247], ["H", "2i", 0.2651, 0.4814, 0.4761], ["H", "2i", 0.2928, 0.4697, 0.0609], ["H", "2i", 0.4113, 0.2226, 0.427], ["H", "2i", 0.4012, 0.2145, 0.1737], ["H", "2i", 0.4693, 0.4626, 0.2], ["Cd", "1a", 0, 0, 0], ["C", "2i", 0.048, 0.2828, 0.4931], ["C", "2i", 0.0929, 0.4584, 0.4518], ["C", "2i", 0.1061, 0.5158, 0.2778], ["C", "2i", 0.2402, 0.2026, 0.4018], ["C", "2i", 0.295, 0.436, 0.1839], ["C", "2i", 0.4297, 0.8801, 0.173], ["S", "2i", 0.3372, 0.2235, 0.8177], ["Cl", "2i", 0.2029, 0.7848, 0.8725]], "relaxed_in": "r²SCAN+rVV10", "starting_structure": "a measured one from the Crystallography Open Database"}, "values": {"electron_mass_mₑ": 3.5, "electron_masses_by_direction_mₑ": {"at 21° from a": 1.7, "at 19° from b": 3.8, "normal to the ab plane": 45}, "electron_density_of_states_mass_mₑ": 5.1, "effective_density_of_conduction_states_at_300_K_per_cm3": 2.9e+20, "conduction_bottom_at": "zone-boundary point k = (0.5, −0.5, 0)", "distance_to_the_next_conduction_band_eV": 0.51, "hole_mass_mₑ": 12, "hole_masses_by_direction_mₑ": {"at 2° from a": 4.6, "at 11° from [01−1]": 36, "at 9° from [011]": "over 50"}, "hole_density_of_states_mass_mₑ": 9.6, "effective_density_of_valence_states_at_300_K_per_cm3": 7.5e+20, "valence_top_at": "Γ", "distance_to_the_next_valence_band_eV": 0.18}, "ground_state": {"method": "r²SCAN+rVV10", "program": "dft", "energy_above_hull_meV_per_atom": 141, "magnetic_order": "none"}, "notes_on_the_results": {"notes": ["Holes, whose edge lies at Γ: 4.57 mₑ at 2° from a, 35.9 at 11° from [01−1] and 220 at 9° from [011], with a harmonic mean of 11.9. Their density-of-states mass, with all bands and valleys, is 9.65 mₑ. At the edge's own wavevector, the next band lies 0.40 eV lower. Among the states within 0.1 eV of the edge, that vertical distance falls to about 0.18 eV.", "HSE06 puts the conduction bottom at zone-boundary point k = (0.5, 0.5, 0.5), so the electrons' masses may differ from these."], "on_the_method": {"known_error": "We have no test on bands as narrow as its electrons' and holes', whose masses depend strongly on the functional, and whose real carriers often hop as small polarons."}}, "run_times": {"this_property": ["r²SCAN+rVV10 single point with band energies, 6 runs (43 atoms, 24 k-points): from 9 s (bands at 1 k-point) to 37 s (bands at 301 k-points) on 16 vCPUs (AMD EPYC), summing to 2.3 min.", "BoltzTraP2, band interpolation and Boltzmann transport (43 atoms, 5 bands, 369 irreducible k-points): 6 s on 4 vCPUs (AMD EPYC).", "Together these used 37 vCPU-minutes."]}}